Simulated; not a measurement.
{"material": "MnSb on Si(001)", "family": "metallic compounds on silicon and germanium", "design": {"semiconductor": "Si", "face": "(001)", "contact": "MnSb"}, "method": "Our DFT code. The contact is strained by up to 7% to fit the semiconductor's face, in up to eight orientations. For each, the learned potential PET-MAD searches where the two crystals end and how their outer atoms lie. Cells are ranked by its interface energy plus its energy for straining 1 nm of the contact. The lowest four, of those within 0.4 J/m² of the lowest, are relaxed in r²SCAN with PAW at 480 eV. Each alternates semiconductor and contact, with no vacuum and two interfaces, which are searched separately. Unless the face is polar, its barrier is the mean of the two. The electrostatic potential in the semiconductor's middle places the bulk's HSE06 band edges against r²SCAN's Fermi level, and the result is the mean over the cells. A cell's k-mesh is shifted to leave out the zone's centre and its other high-symmetry points, so that r²SCAN's narrow gap holds the Fermi level back less. VASP supplied the edges' small steps from the k-mesh to the true extrema, and the valence edge's rise by spin–orbit coupling.", "check_against_measurements": {"summary": "This method failed its comparison with measurements on such contacts. Against published barriers of 12 compound contacts on Si and Ge, half of them sputtered nitrides and most with one reading, it was 0.30 eV off (root mean square). The difference between two contacts was 0.36 eV off, which is worse than the 0.26 eV of predicting none, and had the right sign in only 7 of 18 pairs that differ by 0.2 eV or more. Three of the nitrides, including the worst miss, had an amorphous layer at the interface, which the calculation lacks, but it fails without them too. SiGe and interface energies are unchecked. So these values are this method's, and aren't known to be a real contact's.", "properties": {}}, "no_result": "1 of its 1 cells gave no result, as their electrons didn't reach self-consistency, their distances or energies were impossible, or their runs were lost.", "run_times": ["structure search with the learned potential PET-MAD, 2 runs (186 to 190 atoms): 619 to 674 s each on 16 vCPUs (Intel Xeon)."]}